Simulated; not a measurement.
{"formula": "Bi4As3Te", "space_group": "Pm", "property": "electric field gradients and quadrupole couplings", "method": {"name": "r²SCAN+rVV10", "program": "dft", "known_error": "In our tests on 74 crystals, 83 quadrupole couplings of various elements lay typically 10% from the measured ones, and within 25% four times in five, though small ones can be far off."}, "notes": ["The gradients are for atoms at rest. Vzz is the tensor's principal value of largest size. A coupling is the size of eQVzz/h, for the isotope's tabulated quadrupole moment Q (Stone, IAEA, INDC(NDS)-0833, 2021, and for Bi arXiv:2503.19488). A site's number counts its element's sites in the structure's order. The gradients are calculated with harder PAW data than usual, which can change the gradients at elements other than Bi by about a tenth.", "Spin–orbit coupling is left out, which can move the gradients at and beside Bi and Te. In our tests it moved some heavy elements' by next to nothing, and Bi's in Bi₂Se₃ by over half."], "structure": {"cell": {"a": 7.673, "b": 4.139, "c": 7.684, "beta": 106.82}, "sites": [["Bi", "1a", 0, 0, 0], ["Bi", "1a", 0.4686, 0, 0.4641], ["Bi", "1b", 0.0234, 0.5, 0.4838], ["Bi", "1b", 0.5097, 0.5, 0.0032], ["As", "1a", 0.2374, 0, 0.6874], ["As", "1a", 0.7381, 0, 0.1937], ["As", "1b", 0.2456, 0.5, 0.2037], ["Te", "1b", 0.7452, 0.5, 0.7007]], "relaxed_in": "r²SCAN+rVV10", "starting_structure": "a calculated one from the Alexandria database"}, "values": {"sites": {"Bi1": {"Vzz_1e21_V_per_m2": 10.7, "asymmetry": 0.58, "Vzz_axis": "at 65° to its shortest bond (to As)", "isotope": "209Bi", "quadrupole_coupling_size_MHz": 109, "highest_NQR_line_MHz": 17.7}, "Bi2": {"Vzz_1e21_V_per_m2": -15.9, "asymmetry": 0.78, "Vzz_axis": "towards a neighbouring As", "isotope": "209Bi", "quadrupole_coupling_size_MHz": 162, "highest_NQR_line_MHz": 25.6}, "Bi3": {"Vzz_1e21_V_per_m2": 26.9, "asymmetry": 0.29, "Vzz_axis": "towards a neighbouring Te", "isotope": "209Bi", "quadrupole_coupling_size_MHz": 274, "highest_NQR_line_MHz": 45.3}, "Bi4": {"Vzz_1e21_V_per_m2": 10.6, "asymmetry": 0.71, "Vzz_axis": "at 72° to its shortest bond (to As)", "isotope": "209Bi", "quadrupole_coupling_size_MHz": 108, "highest_NQR_line_MHz": 17.2}, "As1": {"Vzz_1e21_V_per_m2": -1.77, "asymmetry": 0.15, "isotope": "75As", "quadrupole_coupling_size_MHz": 13.3, "highest_NQR_line_MHz": 6.67}, "As2": {"Vzz_1e21_V_per_m2": -5.06, "asymmetry": 0.74, "isotope": "75As", "quadrupole_coupling_size_MHz": 38.0, "highest_NQR_line_MHz": 20.7}, "As3": {"Vzz_1e21_V_per_m2": 3.0, "asymmetry": 0.47, "isotope": "75As", "quadrupole_coupling_size_MHz": 22.5, "highest_NQR_line_MHz": 11.7}, "Te": {"Vzz_1e21_V_per_m2": -12.3, "asymmetry": 0.61}}}, "ground_state": {"method": "r²SCAN+rVV10", "program": "dft", "energy_above_hull_meV_per_atom": 66, "magnetic_order": "none"}, "notes_on_the_results": {"notes": ["By Löwdin's projections, Bi1's p orbital along the axis of Vzz holds 0.89 electrons, and the two across it 0.93 each on average; Bi2's p orbital along the axis of Vzz holds 0.92 electrons, and the two across it 0.90 each on average; Bi3's p orbital along the axis of Vzz holds 0.85 electrons, and the two across it 0.92 each on average. These counts move charge from anions to cations, so they compare only between sites with like neighbours, and to about 0.03 electron. In our tests an imbalance of under 0.2 electron followed the gradient poorly.", "At As1, As2, As3 and Te, a coarser mesh of k-points may change the gradient by up to a quarter, or by 0.04 × 10²¹ V/m² where it is small."]}, "run_times": {"this_property": ["r²SCAN+rVV10 single point with electric field gradients, 2 runs (8 atoms, 800 eV cutoff): 68 s (784 k-points) and 2.2 min (1,620 k-points) on 16 vCPUs (AMD EPYC).", "r²SCAN+rVV10 single point (8 atoms, 384 k-points): 19 s on 16 vCPUs (AMD EPYC).", "Together these used 59 vCPU-minutes."]}}